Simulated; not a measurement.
{"formula": "K2CuAuCl6", "space_group": "I4/mmm", "property": "refractive index and optical absorption", "method": {"name": "r²SCAN+rVV10 by independent particles, moved to HSE06's gap, without excitons, local fields, phonons or spin–orbit coupling", "program": "dft"}, "notes": ["If this gap lies between the filled and the empty d levels of Au and Cu, HSE06 may overstate it, since in pyrite it sets such levels over 1 eV farther apart than GW does (Zhang and Jiang, 2021, Front. Chem. 9, 747972). The onsets would then be too high, and the index too low.", "Coordinates of k are in the reciprocal axes of the conventional cell.", "The remaining notes are on the crystal's structure and ground state.", "r²SCAN binds monovalent Cu in halides too weakly against divalent Cu and the metal, by 0.3 to 0.5 eV for each Cu atom in our tests against measurement. So it makes the real CuCl, CuBr and CuI unstable, and halides with less Cu too stable.", "r²SCAN+rVV10 puts Cu's and Ag's filled d levels too high, so such a compound's gap is typically 1 to 2 eV too narrow, and can close."], "caution": "Some of these results are doubtful; see the notes after them.", "structure": {"cell": {"a": 6.93, "c": 10.383}, "sites": [["K", "4d", 0, 0.5, 0.25], ["Cu", "2a", 0, 0, 0], ["Au", "2b", 0, 0, 0.5], ["Cl", "4e", 0, 0, 0.2121], ["Cl", "8h", 0.2593, 0.2593, 0]], "relaxed_in": "r²SCAN+rVV10", "starting_structure": "a calculated one from the Open Quantum Materials Database"}, "values": {"refractive_index_at_long_wavelengths": 3.74, "electronic_permittivity": 15.4, "refractive_index_at_589_nm": 1.28, "refractive_index_at_589_nm_by_polarisation": {"across c": 0.75, "along c": 2.34}, "birefringence_at_long_wavelengths": 2.531, "birefringence_at_589_nm": 1.59, "abbe_number": null, "onset_of_direct_absorption_at_1_per_μm_eV": 0.61, "onset_above_band_gap_eV": 0.11, "onset_of_direct_absorption_at_10_per_μm_eV": 0.67, "direct_absorption_at_589_nm_per_μm": 37, "efficiency_of_an_ideal_solar_cell_0.5_μm_thick_by_direct_absorption_percent": 14.0}, "ground_state": {"method": "r²SCAN+rVV10", "program": "dft", "energy_above_hull_meV_per_atom": 20, "magnetic_order": "none"}, "notes_on_the_results": {"notes": ["The shift to HSE06's gap, of 0.42 eV, is probably set by d or f levels. It would then be false for the other transitions, and this spectrum far from the real one.", "Every transition is moved up by 0.42 eV, which makes the least direct gap 0.61 eV, as in HSE06. The band gap in HSE06 is 0.51 eV, and without phonons nothing is absorbed between the two.", "The transition across r²SCAN+rVV10's least direct gap, at a point near k = (0.46, 0, 0), is allowed: its Kane energy 2|p|²/m is 1.76 eV, as a mean over polarisations (2.6 across c and 0.00 along c).", "Some polarisation reaches 1 per μm at 0.61 eV, and at 0.96 eV all of them do, a spread of 0.34 eV. By axis, it is first reached at 0.61 eV across c and 0.96 eV along c.", "Up to 8 eV, the mean ε₂, smoothed by 0.1 eV, has peaks of 19 at 0.8 eV, 17 at 1.5 eV, 1.2 at 3.6 eV and 2.6 at 5.6 eV.", "Light of 589 nm lies above the direct gap, so the index there is the real part of a complex one, which we haven't tested and which can change fast with the wavelength. The mean index doesn't rise from 656 nm to 486, where it is 1.46 and 0.87, so it has no Abbe number.", "The mean indices, the absorption, its onsets and the efficiency are from n and k averaged over the three principal polarisations, whose permittivities are the eigenvalues of the complex tensor. The electronic permittivity is the mean of those eigenvalues in the static limit, and so needn't be the mean index squared. At 589 nm the three polarisations have indices of 0.75, 0.75 and 2.34, and coefficients 4πk/λ of 54, 54 and 3.7 per μm. Where the polarisations differ much, a real film or powder can be far from their mean, depending on its grains' size and orientation. For the first and second polarisations, ε₁ is negative, and a flat face would reflect 69% of the light, so the coefficient says how fast light dies away inside the crystal, and not how much of a beam is absorbed. Strong transitions at lower photon energies push at least one polarisation's ε₁ near or below zero there. Local fields and those transitions' lifetimes would move and weaken that resonance, so the values at this wavelength are only rough.", "Sunlight (AM1.5G) offers 66.6 mA/cm² above the band gap of 0.51 eV, of which a film 500 nm thick on a mirror, with no reflection at its front, absorbs 61.7 by direct transitions. With only the radiative loss of a perfect absorber with that gap, a film's efficiency would be 14.0%. That is as uncertain as the absorption near the edge.", "The shift exceeds the gap that it corrects, so the strength of the absorption near the edge is uncertain. If p, d or f levels of Au form a band edge, spin–orbit coupling mixes them, which can shrink the spread between polarisations.", "Where absorption is strong near so narrow a direct gap, a small error in that gap changes the index greatly, even at long wavelengths. So the index, the permittivity and any birefringence may be far off.", "Spin–orbit coupling, which is left out, widens the least direct gap by 0.05 eV, and may move the onsets by as much.", "The onsets share the error of HSE06's gap. In our one test on a compound with trivalent Cu, Ag or Au, the mixed-valent AgO, HSE06's gap was a few tenths of an eV narrower than the measured one. But that measurement is probably of its wider, direct gap, so the test may show no error. HSE06 often overstates other metals' gaps between d levels."], "on_the_method": {"known_error": "In our test on pyrite, in which so large a shift was set by d levels, this method put the edge of absorption over 1 eV too high."}}, "run_times": {"this_property": ["HSE06 single point with band energies, 3 runs (10 atoms, 75 k-points): from 18 s (bands at 4 k-points) to 39 s (bands at 12 k-points) on 16 vCPUs, summing to 96 s.", "HSE06 single point (10 atoms, 75 k-points): 27 s on 16 vCPUs (Intel Xeon).", "r²SCAN+rVV10 single point with independent-particle optics (10 atoms, 5×5×5 k-mesh, 95 bands, k·p interpolation between the k-points): 83 s on 4 vCPUs (Intel Xeon).", "r²SCAN+rVV10 single point with independent-particle optics (10 atoms, 5×5×5 k-mesh, 1 k-point for the optics, 14 empty bands): 42 s on 4 vCPUs (Intel Xeon).", "Together these used 41 vCPU-minutes."]}}